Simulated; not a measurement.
{"formula": "Y3Rh2Si3", "space_group": "Cmcm", "property": "dilute substitutional solute", "of": {"solute": "W"}, "method": {"name": "r²SCAN supercell, relaxed in a fixed cell and corrected for its strain", "program": "dft", "known_error": "In pure non-magnetic metals, plain r²SCAN missed 22 measured heats of solution by 0.13 eV on average and up to 0.5, 32 changes of volume by 0.6 Å³ and up to 3.8, with transition metals' the worst, and 18 bindings with a vacancy by 0.07 eV and up to 0.2, and all three heats at saturation were 0.3 to 0.7 eV too high; no compound was checked."}, "notes": ["One atom of W took the place of one of Rh or Y or Si in a supercell of 80 atoms that repeats every 10.7 Å, and the atoms were relaxed in the fixed cell. Each of five unlike sites was calculated.", "An element's sites are numbered in the order in which the structure lists them."], "structure": {"cell": {"a": 4.177, "b": 10.655, "c": 13.749}, "sites": [["Y", "4c", 0, 0.1445, 0.25], ["Y", "8f", 0, 0.4203, 0.1136], ["Rh", "8f", 0, 0.2854, 0.5794], ["Si", "4c", 0, 0.8361, 0.25], ["Si", "8f", 0, 0.1117, 0.0396]], "relaxed_in": "r²SCAN", "starting_structure": "a calculated one from the Materials Project"}, "values": {"replaces": "Rh", "heat_of_solution_from_its_element_eV": 0.79, "chemical_potential_of_the_replaced_atom_for_that_heat_from_its_element_eV": -1.49, "heat_of_solution_at_saturation_eV": 0.79, "change_of_volume_Å3_per_solute_atom": 4.8}, "ground_state": {"method": "r²SCAN", "program": "dft", "energy_above_hull_meV_per_atom": 5, "magnetic_order": "none"}, "notes_on_the_results": {"notes": ["Its heat of solution on Rh is 0.79 eV, counted from bcc W (space group Im-3m). That is for the growth of the host that favours the solute most, with a chemical potential, counted from the element at 0 K, of −1.49 eV for Rh, in equilibrium with solid YRhSi from the Materials Project and solid Y₂RhSi₂ from the Materials Project. The heat would be 1.93 eV on Y1, 2.33 eV on Si2, 2.34 eV on Y2 and 2.87 eV on Si1, in the growth that favours each. So those differences needn't be site preferences. The W prefers the site of Rh to that of Y1 by 1.15 eV where the host is grown poorest in Rh or Y, and the site of Rh to that of Y1 by 1.31 eV where it is poorest in Si. None of the compounds of W that were calculated would form first in that growth, so the heat at saturation is the same. The higher the heat at saturation, the less dissolves.", "With the W on Rh, relaxing moves the nearest atoms: 4 Si by under 0.01 Å on average. The W ends 0.04 Å off the site, and as nearest neighbours has 4 Si at 2.44 to 2.61 Å. By the cell's stress and the host's bulk modulus, each atom of W would swell the crystal by 4.8 Å³, or 25% of a mean atom's volume. The W has next to no moment.", "On Y1 the W would change the volume by −12.6 Å³, and has 5 Si at 2.55 to 3.41 Å, 4 Rh at 3.22 Å and 2 Y at 3.29 Å. On Si2 it would change the volume by +5.9 Å³, and has 3 Rh at 2.48 to 2.55 Å, 1 Si at 2.59 Å and 2 Y at 2.95 Å. On Y2 it would change the volume by −16.2 Å³, and has 7 Si at 2.71 to 3.53 Å, 4 Rh at 2.92 to 3.14 Å and 2 Y at 3.45 to 3.49 Å. On Si1 it would change the volume by +3.0 Å³, and has 2 Rh at 2.53 Å and 6 Y at 2.91 to 3.03 Å.", "No site between the atoms was calculated. Each cell was relaxed again after the W had been pushed 0.3 Å off its place, so that no symmetry could hold it. That gained no more than 0.02 eV. A lower form may still have been missed. Zero-point motion and the entropy of vibrations are left out."]}, "run_times": {"this_property": ["Choice of a supercell: 3 s on 16 vCPUs (AMD EPYC).", "r²SCAN single point, 13 runs: from 65 s (16 atoms, 600 k-points) to 6.8 min (80 atoms, 18 k-points, spin-polarised) on 16 vCPUs (AMD EPYC), summing to 39 min.", "r²SCAN relaxation in a fixed cell, 15 runs (80 atoms, 18 k-points): from 45 s (4 steps) to 2.7 min (8 steps) on 16 vCPUs (AMD EPYC), summing to 25 min.", "Together these used 17 vCPU-hours.", "Its runs, timed or not, include those on the perfect crystal, but not any shared ones behind its elements' energies and its competing phases."]}}